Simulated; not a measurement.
{"formula": "Ti3Fe4Al", "space_group": "P4/mmm", "property": "relaxed structure and formation energy", "method": {"name": "r²SCAN", "program": "dft", "known_error": "On alloys and other crystals with few anions or none in our tests, it missed measured formation enthalpies by 0.05 eV per atom and volumes by 1.5% on average. Its competing phases and elements may have used one too. Put on one zero, their energies agreed within 0.13 meV per atom in nine of ten, but about one magnetic run in fifty ended in another state."}, "notes": ["A learned potential took the relaxation's first steps, and DFT finished it. No distortion of lower symmetry was looked for, except any that an order of spins or orbitals brings, so the crystal may be unstable against one.", "The hull is built from a list of measured and predicted phases of these elements, in the same method. Most of those were relaxed by a learned potential and then loosely by DFT, which in a few left the potential's cell as it was.", "In our tests the cohesive energies of 22 transition metals missed by 0.4 eV per atom on average, and a compound carries its elements' errors in proportion.", "The states at the Fermi level are averaged over about 0.1 eV.", "A label such as Ti1 counts that element's sites, in the structure's order.", "The formation energy is relative to ω-Ti (lower in r²SCAN than its usual form), ferromagnetic bcc Fe and fcc Al.", "Our list of phases has no other structure of this formula, so none was compared.", "r²SCAN puts the magnetic metals Cr, Fe and Co too low in energy beside many of their compounds, so one that has been made can seem unstable, most of all where that element is among its competing phases. In our tests, the formation energies of CoSb, Co₂P, Zr₂Co, HfCo₂, FeGe, FeSi and Cr₃Si lay about 0.1 to 0.2 eV per atom above measured ones, but those of Pt's alloys with Cr or Fe (CrPt₃, FePt, FePt₃ and Fe₃Pt) lay about as far below."], "values": {"formation_energy_eV_per_atom": -0.222, "energy_above_hull_meV_per_atom": 68, "cohesive_energy_eV_per_atom": 4.76, "band_gap_eV": 0.0, "states_at_fermi_level_per_eV_per_atom": 0.35, "unenhanced_sommerfeld_coefficient_mJ_per_K2_per_mol_of_atoms": 0.82, "density_g_per_cm3": 6.62, "volume_Å3_per_atom": 12.36, "magnetic_order": "none", "dimensions_of_bonding": 3, "is_polar": false, "nearest_neighbours_Å": {"Ti–Fe": 2.48, "Fe–Al": 2.52}, "neighbours": {"Ti1": "8 Fe at 2.52 Å and 6 Ti (4 at 2.92 and 2 at 2.97 Å)", "Ti2": "8 Fe (4 at 2.48 and 4 at 2.56 Å), 1 Al at 2.83 Å and 5 Ti (4 at 2.92 and 1 at 2.97 Å)", "Fe1": "8 Ti (4 at 2.52 and 4 at 2.56 Å) and 6 Fe (2 at 2.90 and 4 at 2.92 Å)", "Fe2": "4 Ti at 2.48 Å, 4 Al at 2.52 Å and 6 Fe (1 at 2.89, 1 at 2.90 and 4 at 2.92 Å)", "Al": "8 Fe at 2.52 Å, 2 Ti at 2.83 Å and 4 Al at 2.92 Å"}, "lowest_mixture_of_other_formulas": [{"formula": "Ti2Fe3Al", "space_group": "P6_3/mmc", "share_of_atoms": 0.75, "formation_energy_eV_per_atom": -0.31, "structure_is_by_analogy": true}, {"formula": "TiFe", "space_group": "Pm-3m", "share_of_atoms": 0.25, "formation_energy_eV_per_atom": -0.228, "structure_is_from": "the Materials Project"}], "energy_above_that_mixture_meV_per_atom": 68}, "structure": {"cell": {"a": 2.919, "c": 11.601}, "sites": [["Ti", "1a", 0, 0, 0], ["Ti", "2g", 0, 0, 0.2564], ["Fe", "2h", 0.5, 0.5, 0.1252], ["Fe", "2h", 0.5, 0.5, 0.3755], ["Al", "1b", 0, 0, 0.5]], "relaxed_in": "r²SCAN", "before_relaxation": {"source": "a calculated one from the Alexandria database", "space_group": "P4/mmm", "cell": {"a": 2.941, "c": 11.636}, "sites": [["Ti", "1a", 0, 0, 0], ["Ti", "2g", 0, 0, 0.2565], ["Fe", "2h", 0.5, 0.5, 0.1253], ["Fe", "2h", 0.5, 0.5, 0.3757], ["Al", "1b", 0, 0, 0.5]]}}, "notes_on_the_results": {"notes": ["The relaxed crystal is itself among the listed phases, one from Alexandria.", "This is the lowest state found from 15 collinear starts. With the two compared states relaxed and with the full k-points, the best magnetic state is ferrimagnetic, with moments of up to 2.2 μB, and lies 37 meV per Fe higher."]}, "run_times": {"relaxation_and_ground_state": ["The learned potential PET-OMat, first guess at the structure, which DFT may not use (8 atoms): 9 s on 4 vCPUs (Intel Xeon).", "r²SCAN single point, 18 runs: from 8 s (8 atoms, 432 k-points, light settings) to 54 s (16 atoms, 216 k-points, spin-polarised, light settings) on 4 vCPUs (AMD EPYC), summing to 7.4 min.", "r²SCAN relaxation (8 atoms, 392 k-points, 5 steps): 18 s on 4 vCPUs (AMD EPYC).", "r²SCAN relaxation, 2 runs (8 atoms, spin-polarised): 17 s (324 k-points, 8 steps) and 20 s (768 k-points, 7 steps) on 16 vCPUs (AMD EPYC).", "r²SCAN single point, 2 runs (8 atoms, 256 k-points, spin-polarised, light settings): 33 to 57 s each on 4 vCPUs (AMD EPYC).", "r²SCAN single point with band energies (8 atoms, 484 k-points, bands at 207 k-points): 17 s on 4 vCPUs (AMD EPYC).", "Together these used 48 vCPU-minutes."]}}